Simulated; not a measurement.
{"formula": "MgV2Ir3", "space_group": "P4/mmm", "property": "Bader charges", "method": {"name": "r²SCAN, with Bader's analysis of the density", "program": "our DFT code", "known_error": "In our tests on over 100 crystals, our DFT code's and VASP's mean charges of an element differed by 0.01 e in the median, and by about 0.3 e at most, in perchlorates, where our DFT code's match a calculation with all the electrons."}, "notes": ["Sites are numbered by element in the order of the structure's list, and are given only where an element's atoms differ by 0.05 e or more.", "A Bader charge is not an oxidation state: in a salt it's usually smaller, and in an alloy it also counts how the atoms share the space.", "Our own script averages the atoms' charges, and gives any maximum of the density on a bond between two like atoms of a non-metal or metalloid to those atoms.", "Electrons between the atoms, as in an electride, count as an atom's unless the density has a maximum there.", "The values leave out spin–orbit coupling.", "The remaining notes are on the crystal's structure and ground state.", "r²SCAN can give a metal moments that are too large, or that the real one lacks, and can choose the wrong order."], "structure": {"cell": {"a": 2.839, "c": 10.571}, "sites": [["Mg", "1a", 0, 0, 0], ["V", "2g", 0, 0, 0.3314], ["Ir", "1d", 0.5, 0.5, 0.5], ["Ir", "2h", 0.5, 0.5, 0.181]], "relaxed_in": "r²SCAN", "starting_structure": "a calculated one from the Alexandria database"}, "values": {"mean_charges_e": {"Mg": 1.6, "V": 1.29, "Ir": -1.39}, "charges_of_unlike_sites_e": {"Ir1": -1.19, "Ir2": -1.49}, "mean_basin_volumes_Å3": {"Mg": 5.1, "V": 8.8, "Ir": 20.9}}, "ground_state": {"method": "r²SCAN", "program": "our DFT code", "energy_above_hull_meV_per_atom": 22, "magnetic_order": "antiferromagnetic"}, "run_times": {"this_property": ["Our DFT code, r²SCAN single point with Bader charges (12 atoms, 576 k-points, spin-polarised): 25 s on 16 vCPUs (AMD EPYC)."]}}